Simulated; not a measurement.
{"formula": "ThIrSi3", "space_group": "I4mm", "property": "electron–phonon coupling and superconductivity", "method": {"name": "Harmonic phonons and their coupling to the electrons by linear response in PBEsol, with spin–orbit coupling, and then the isotropic Eliashberg equations, with an assumed μ* of 0.13, the conventional value (arXiv:cond-mat/9604124), which we take at the phonons' root mean square energy", "program": "dft", "known_error": "In our tests on 11 heavy superconductors it gave 0.4 to 3.4 times the measured transition temperatures, and typically 0.8 times."}, "notes": ["The mesh of phonons stands for a supercell 12 Å wide. The electrons' smearing of 0.4 eV, with which the phonons were calculated, can hide a weak charge-density wave. For the sums over the Fermi surface, the phonons and their coupling were interpolated onto a much denser mesh.", "Our own script gets the gap at 0 K, which is Δ and not 2Δ, from the isotropic transition by Mitrović's fit, the coherence length from that gap, and the penetration depth from λ and the plasma energy, as means over directions for a crystal without defects.", "It's in PBEsol since we don't run r²SCAN's linear response with spin–orbit coupling."], "caution": "Some of these results are doubtful; see the notes after them.", "structure": {"cell": {"a": 4.269, "c": 9.719}, "sites": [["Th", "2a", 0, 0, 0], ["Ir", "2a", 0, 0, 0.3429], ["Si", "2a", 0, 0, 0.5875], ["Si", "4b", 0, 0.5, 0.234]], "relaxed_in": "r²SCAN", "starting_structure": "a calculated one from the Materials Project"}, "values": {"electron_phonon_coupling_lambda": 0.46, "lambda_by_the_element_that_moves": {"Th": 0.12, "Ir": 0.1, "Si": 0.24}, "three_lowest_branches_share_of_lambda_percent": 27, "most_strongly_coupled_share_of_the_zone_that_gives_half_of_lambda_percent": 35, "superconducting_temperature_K": 0.78, "superconducting_temperature_at_other_mu_star_K": {"0.10": 1.5, "0.16": 0.35}, "superconducting_temperature_anisotropic_K": 0.82, "superconducting_temperature_by_mcmillans_formula_K": 0.95, "superconducting_temperature_by_allen_and_dynes_formula_K": 0.97, "superconducting_gap_meV": 0.12, "london_penetration_depth_nm": 65, "coherence_length_nm": 590, "sommerfeld_coefficient_with_phonon_enhancement_mJ_per_K2_per_mol_of_formula_units": 6.5, "states_of_both_spins_at_fermi_level_per_eV_per_atom": 0.38, "plasma_energy_eV": 3.7, "root_mean_square_fermi_speed_1e6_m_per_s": 0.49, "coupling_weighted_logarithmic_mean_phonon_energy_meV": 18, "coupling_weighted_root_mean_square_phonon_energy_meV": 25, "lambda_times_mean_square_phonon_energy_meV2": 280, "phonon_energy_below_which_half_of_lambda_lies_meV": 18, "highest_phonon_energy_meV": 55}, "measured": ["Measured: superconducting temperature 1.75 K (tI10)."], "ground_state": {"method": "r²SCAN", "program": "dft", "energy_above_hull_meV_per_atom": 0, "magnetic_order": "none"}, "notes_on_the_results": {"notes": ["The values aren't for the structure given, but for the one to which it relaxes again in PBEsol without spin–orbit coupling, where its volume is 1.9% smaller.", "The anisotropic transition temperature is from equations that let the gap vary over the Fermi surface, and follow the density of states away from the Fermi level. At a quarter of that temperature, the middle 90% of the states at the Fermi level have gaps of 0.101 to 0.141 meV, a spread of 32% of their mean. With a transition under 1 K, that spread is unsure, and isn't among the values.", "With an eighth of the points on the mesh for the Fermi surface, λ comes out within 1%, and the transition within 0.1 K. The full mesh's density of states is within 3% of the converged one. The phonons' own mesh wasn't refined. At q = (0.5, 0, 0.5) in the reciprocal axes of the cell that is given, where a distortion would double the primitive cell, the phonons are merely interpolated, so an instability there could be missed."]}, "run_times": {"this_property": ["PBEsol single point, 2 runs (5 atoms): 3 s (128 k-points) and 5 s (1,024 k-points) on 4 vCPUs (AMD EPYC).", "PBEsol relaxation (5 atoms, 432 k-points, 6 steps): 16 s on 4 vCPUs (Intel Xeon).", "PBEsol+SOC DFPT electron–phonon coupling with its ground state, Boltzmann resistivity and Eliashberg equations (5 atoms, 432 k-points, 16-point q-mesh, 8,192-point fine k- and q-mesh): 67 min on 60 vCPUs (AMD EPYC).", "Together these used 67 vCPU-hours."]}}